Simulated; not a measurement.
{"formula": "PbS", "space_group": "Fm-3m", "property": "relaxed structure and ground state", "method": {"name": "r²SCAN", "program": "dft", "spin_orbit_shift_from": {"band gap": "r²SCAN+SOC", "formation energy": "r²SCAN+SOC"}, "in_general": "The crystal is relaxed with density functional theory in a plane-wave PAW code, using r²SCAN, a meta-GGA functional, with spin. DFT starts from a learned potential's guess (PET-MAD or PET-OMat) where that lies near the starting structure, and from the starting structure too where the guess goes far. A few collinear magnetic orders are tried wherever a moment survives, and the relaxation keeps the starting symmetry unless such an order lowers it. All this is at 0 K, for perfectly ordered crystals, without zero-point energy, spin–orbit coupling, a Hubbard U or long-range dispersion forces."}, "values": {"volume_Å3_per_atom": 26.65, "density_g_per_cm3": 7.45, "formation_energy_eV_per_atom": -0.666, "cohesive_energy_eV_per_atom": 3.55, "band_gap_eV": 0.69, "least_direct_gap_eV": 0.69, "formation_energy_with_spin_orbit_eV_per_atom": -0.544, "band_gap_with_spin_orbit_eV": 0.2, "magnetic_order": "none"}, "structure": {"cell": {"a": 5.974}, "sites": [["Pb", "4a", 0, 0, 0], ["S", "4b", 0.5, 0.5, 0.5]], "relaxed_in": "r²SCAN", "starting_structure": "a measured one from the Crystallography Open Database", "before_relaxation": {"space_group": "Fm-3m", "cell": {"a": 5.93}, "sites": [["Pb", "4a", 0, 0, 0], ["S", "4b", 0.5, 0.5, 0.5]]}}, "measured": ["Measured at 250 K: a = 5.930 Å (Noda et al., Acta Crystallographica C, 1987; COD 9013402). The relaxed volume is 2.2% larger."], "notes_on_the_results": {"notes": ["Relaxed PbS: space group Fm-3m, 2 atoms in the primitive cell, 26.65 Å³ per atom, 7.45 g/cm³", "Neighbours: Pb has 6 S at 2.99 Å [PbS₆ octahedron]. S has 6 Pb at 2.99 Å.", "Formation energy: −0.666 eV per atom, from fcc Pb (space group Fm-3m) and orthorhombic S₈ (space group Fddd).", "Magnetism: no moments survive from a start with parallel spins.", "Band gap (r²SCAN): 0.69 eV, direct, at L.", "Band gap in r²SCAN, with spin–orbit coupling: 0.20 eV, against 0.69 eV without it. With it the gap is direct, or nearly so. The gaps alone don't show whether the coupling has inverted the bands.", "In r²SCAN the coupling raises the formation energy by 0.122 eV per atom, to −0.544."]}, "run_times": {"this_calculation": ["r²SCAN single point, 2 runs (2 atoms): 1 s (5×5×5 k-mesh) and 7 s (6×6×6 k-mesh, spin-polarised) on 4 vCPUs (Intel Xeon).", "r²SCAN relaxation, 2 runs (2 atoms, 4 steps): 3 s (7×7×7 k-mesh) and 9 s (9×9×9 k-mesh) on 4 vCPUs (Intel Xeon).", "r²SCAN single point with band energies, 2 runs (2 atoms, 6×6×6 k-mesh): 1 s (bands at 3 k-points) and 3 s (bands at 46 k-points) on 4 vCPUs (Intel Xeon).", "r²SCAN+SOC single point with band energies, 2 runs (2 atoms, 5×5×5 k-mesh): 2 s (bands at 5 k-points) and 4 s (with a search for the band edges over many further k-points) on 4 vCPUs.", "Together these used 2.0 vCPU-minutes."]}}